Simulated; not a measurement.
{"title": "Selective deposition: HfCp₂Cl₂ [dichlorobis(cyclopentadienyl)hafnium] on a layer of the inhibitor SiMe₃(NMe₂) [(dimethylamino)trimethylsilane] on amorphous SiO₂ with 4.1 OH per nm²", "layer": {"each_molecule_binds_by": "SiMe₃(NMe₂) + H* → SiC₃H₉* + C₂H₇N", "molecules_in_the_full_cell": 4, "molecules_per_nm2": 2.8, "note": "The layer is taken as given here, whether or not it would form and last at a process's temperature."}, "notation": "A star marks what is bound to the surface, and an inhibitor's group is written as its formula in square brackets.", "series": [{"series": "Selective deposition: HfCp₂Cl₂ [dichlorobis(cyclopentadienyl)hafnium] on a layer of SiMe₃(NMe₂) [(dimethylamino)trimethylsilane] on each surface", "what_changes": "the surface"}, {"series": "Selective deposition: each precursor on a layer of SiMe₃(NMe₂) [(dimethylamino)trimethylsilane] on amorphous SiO₂ with 4.1 OH per nm²", "what_changes": "the precursor"}, {"series": "Selective deposition: HfCp₂Cl₂ [dichlorobis(cyclopentadienyl)hafnium] on a layer of each inhibitor on amorphous SiO₂ with 4.1 OH per nm²", "what_changes": "the inhibitor"}], "method": {"slab": "The slab was cut from a glass that the learned potential PET-MAD-S 1.6 quenched from the melt, and that r²SCAN+rVV10 relaxed to zero stress. Its lower part is held, and the cut bonds there are capped with H or OH. That potential chose which silanols to condense, and annealed the top, and r²SCAN+rVV10 then chose among several forms. Learned potentials proposed the layer's packing. For this record DFT relaxed all but the 34 held atoms of the slab's 149 (Si₃₃C₁₂H₄₄O₆₀), in a periodic cell of 12.05 by 12.04 Å at 91° (1.45 nm²) that is 30 Å high. Those atoms and that height are the full layer's.", "dft": "Plane-wave PAW DFT, with a cutoff of 540 eV (around which the plane waves fade out), the Γ point alone, Gaussian smearing of 0.01 eV and a dipole correction. Each gas is one molecule in a box, at the same cutoff. Structures were converged on r²SCAN+rVV10's own forces, to 0.05 eV/Å, or at worst 0.1, unless a doubt says otherwise, by our optimiser, in which a learned potential only chooses the next point. Each energy is then a single point with a search for lower electronic states, magnetic ones included. The values in HSE06-D3(BJ), optB88-vdW, rev-vdW-DF2 and ωB97M-V are such single points on r²SCAN+rVV10's structures, and not those methods' own minima or saddles.", "search": "The structures were proposed by the potential PET-MAD (PET-MAD-S 1.6, learned from r²SCAN without spin), with D3(BJ) added. For binding, the whole precursor was dropped on the layer from up to 32 starts, and the lowest were briefly annealed with the layer. A reaction's own start counts as bound too, unless the potential's way in to it has a hump that would hinder it. A lower start behind such a hump is noted, or listed as a reaction if it binds by over 1.8 eV. Each search's energies count from the lowest, in DFT, of a few forms of the layer alone, among them any lower one that it had itself made. These reactions were searched, unless a note says otherwise: the sort that is fastest on the clean face and up to two others, at the roomiest places that the layer leaves, and the likeliest of a few sorts of attack on the inhibitor. For each, the precursor was lowered into the layer from up to 32 starts, held with its bonds half made, and annealed. The lowest structures were climbed to saddles, or scanned along those bonds. Where the top was low, the precursor was also drawn back out by stages, to look for a higher point on its way in. DFT then converged the best path's top and its products, but didn't follow the path between them. A saddle has a negative curvature in DFT along the reacting bonds, and may have soft unstable motions besides. Where none was reached, the top is a structure that springs held, without the springs' energy, which can lie above or below the true saddle. Where the way in has a top too, the values are for the one whose free energy at 500 K is estimated to be higher, and each rate takes whichever is higher by its own method and temperature. A second learned potential also annealed some of the best structures, and its structure is used where DFT found that clearly lower. A lower pose or path, or another reaction altogether, may exist.", "states": "All of these are r²SCAN+rVV10's, unless a key names another method. An atom's number is its place in the cell, and a bonded neighbour is any atom within about 1.3 times the sum of the covalent radii, which at a saddle can be a mere contact. Energies count from the surface before the step, with any arriving gas far away. A slab's gap and edges are those of the whole thin slab at its k-points, surface states and underside included, so they aren't the material's own. The dipole is the whole cell's, and is positive where its positive end is on top. The room above a site is the mean distance to the inhibitors' nearest heavy atom from points 1.5, 3 and 4.5 Å above it, each counted up to 6 Å. Positions are those of the precursor and the atoms that hold it, with the vacuum along +z.", "rates": "Rates are by transition-state theory, from each named method's energies on r²SCAN+rVV10's structures, with a value for each temperature. The spread is the range of the methods' logarithms. rev-vdW-DF2 and optB88-vdW are close kin, so their agreement shows little. Gases are ideal, with their translation, rigid rotation, symmetry number and spin. Calculated vibrations are r²SCAN+rVV10's harmonic ones, of the whole molecule and of the surface's light atoms that it engages. A small imaginary one counts as real, and any under 50 cm⁻¹ is raised to that. Estimated vibrations come from a rule of ours, which turns a gas's rigid motions into soft vibrations and is fitted to calculated ones, so their prefactors are only typical ones. On 919 calculated states, most of them outside that fit, it misses the free energy's thermal part by 12% on average (about 13-fold in a rate at 280 °C), and by far more with bulky ligands, so it's shifted to match a like calculated state where there is one. For a bulky precursor that is bonded or reacting on an insulator's layer, that shift instead comes from fits of ours to how tightly its structure is held, made on about 4,000 calculated states. With each face left out in turn, they miss those states' thermal part by 5% on average (about threefold in a rate at 250 °C). They're less sure in the most crowded states, and at a top that is no saddle. Every site is taken to cover 0.2 nm², to match the calculated one, to ignore its neighbours and to trap each molecule that strikes it while it's empty. Desorption follows from that by detailed balance. “At once” marks a constant over kT/h, about 10¹³ s⁻¹, where this theory fails and no spread is given. A reaction's rate is how fast an unreacted site is converted for good, if that were its only reaction. A product can fall back until its by-product leaves, or until a further step uses it up, which is assumed to take a second. Only the time that a site spends unreacted is counted, so a rate can exceed that step's. The rate includes the wait for a molecule, so it can't exceed the collisions, and methods that all reach that limit may still differ on the barrier. Tunnelling, other conformers and a weakly bound molecule's free gliding are left out, so the spread isn't the whole error. These are single steps on an ideal face, and not rates of growth."}, "known_errors": ["This method's transition states missed our check against measurements: r²SCAN+rVV10 put 18 of 19, mostly of small molecules on silicon and metals, lower against the gas than experiments do, and was off by 0.38 eV on average (76% of their mean size, or 3.7 decades in a rate at 250 °C), and rev-vdW-DF2 by 0.30 eV (59%). A second check judged r²SCAN+rVV10's mean errors by pass marks that we fixed beforehand. Its measurements are mostly of small molecules, and its desorptions mostly of weakly bound ones, near 200 K. The 55 free-energy barriers to desorption from metals were 22% off, mostly too high, which passes, but is no better than guessing one value for all (rev-vdW-DF2 was 30% off, mostly too low, and misses). Without Au and Ag r²SCAN+rVV10's error is 32%, which would miss. The 31 on bare oxides and graphite were 18% off, which passes (rev-vdW-DF2 was 29% off, and misses). The 20 prefactors of desorption were 1.5 decades off, mostly too high, which only just passes, but is no better than guessing one value for all. The 16 free-energy barriers to a first reaction on metals were 26% off, mostly too low, which misses (rev-vdW-DF2 was 26% off, mostly too low, and misses). The 14 free-energy barriers to a layer's decomposition on metals were 51% off, mostly too high, which misses, and is no better than guessing one value for all (rev-vdW-DF2 was 50% off, and misses). The worst was four times too high, in a perfect layer that left its fragments no free site, and 3 more layers gave no value. The 10 chances that a precursor reacts at a collision were 4.2 decades off, too high in 8, which misses, and is no better than guessing one value for all (rev-vdW-DF2 was 4.0 decades off, too high in 8, and misses). About half of those references are our estimates from the dose that saturates a face, whereas the calculation is for its best site. The 12 chances that H₂ or CH₄ reacts at a collision with a metal were 1.6 decades off, too high in 12, which passes (rev-vdW-DF2 was 1.0 decades off, too high in 10, and passes). The 43 full layers' densities were 27% off, which misses. On metals the outcome was right for 42 of 43 molecules that react on heating, and 18 of 27 that leave whole, which misses. Another 5 of its slowest cases hadn't ended. No rate was checked for a precursor of Mo, Ru or Hf, on a native oxide, or for any precursor on a layer.", "The layer is one packing in a small periodic cell, on an ideal slab, and a missing molecule repeats in every cell. A real layer has a range of gaps, and boundaries and dirt, and can spread aside to make room. A co-reactant can also change it, as by hydrolysing a silane's remaining ligands. So these numbers don't say whether a real film grows. No barrier in a layer has been checked against a measurement.", "Forty cases on layers were searched again, from another seed and with twice the effort. In r²SCAN+rVV10, 76 bound states moved by 0.06 eV on average (5% of the binding), and three were lower by 0.2 to 0.9 eV. 126 reactions' tops moved by 0.15 eV (13% of their mean distance from the gas's level): 12 were lower by 0.2 to 1.3 eV, and 14 higher by 0.2 to 1.0. So the fastest rate at 250 °C moved over a hundredfold on 17 of 75 faces. Both searches share their potentials and their rules for sites, and can miss the same path.", "Outside the rates, energies are electronic ones, extrapolated to no smearing, with no zero-point, thermal or entropy terms and no spin–orbit coupling. They hold for this slab and coverage, and the slab's size wasn't varied for this case.", "These are calculated steps on ideal slabs, and no forecast of whether or where a film grows, even where the methods agree. A rule that we built on such steps called 22 of 50 published cases of selective deposition rightly (44%), where always saying “no selectivity” gets 25.", "The SiO₂ slab isn't in its lowest form. The values here count from the slab as it was prepared, unless they say otherwise."], "doubts": ["This is one patch of 1.5 nm² of one glass, whose sites differ from each other and from other patches'. It has strained small rings, and hollows about 5 Å deep."], "on_the_full_layer": {"the_layer_alone": {"room_above_the_roomiest_site_Å": 3.2, "gap_eV": {"r²SCAN+rVV10": 5.7, "HSE06-D3(BJ)": 6.59}, "band_edges_from_the_vacuum_eV": {"r²SCAN+rVV10": {"highest_filled": -6.93, "lowest_empty": -1.22}, "HSE06-D3(BJ)": {"highest_filled": -7.57, "lowest_empty": -0.97}}, "dipole_e_Å": 0.06}, "binding": {"value": {"quantity": "adsorption energy of the whole precursor, which is negative where it binds", "eV": {"r²SCAN+rVV10": -0.63, "HSE06-D3(BJ)": -0.73, "optB88-vdW": -0.85, "rev-vdW-DF2": -0.55, "ωB97M-V": -0.76}, "agreement": "The slab's 5 methods with dispersion agree on the sign, and span 0.30 eV, or 48% of r²SCAN+rVV10's value."}, "held_by": "no bond or hydrogen bond, going by distances", "shortest_distances_Å": {"its Cl to an inhibitor's H": 2.82}, "height_of_its_Hf_above_the_undisturbed_layer's_highest_heavy_atom_Å": 2.1, "bader_charge_of_the_bound_molecule_e": 0.01}, "reactions": [{"sort": "exchange of its Cl with the face's O–H", "equation": "O–H* + HfCp₂Cl₂ → O–Hf(C₅H₅)₂Cl* + HCl"}, {"sort": "exchange of its C₅H₅ with the face's O–H", "equation": "O–H* + HfCp₂Cl₂ → O–Hf(C₅H₅)Cl₂* + CpH"}, {"sort": "an attack across the Si–O bond that anchors the inhibitor", "equation": "O–[C₃H₉Si]* + HfCp₂Cl₂ → O–Hf(C₅H₅)₂Cl* + [C₃H₉Si]Cl"}], "rates": {"celsius": [150, 250, 350], "gas_pressure_Pa": 10, "log10_collisions_with_a_site_per_second": [4.1, 4.1, 4.0], "the_whole_molecule": {"vibrations": "estimated", "entropy_of_adsorption_J_per_mol_K_at_250_C_and_1_bar": -187, "desorption": {"log10_prefactor_per_second_at_250_C": 17.6, "arrhenius_activation_energy_eV_at_250_C": {"r²SCAN+rVV10": 0.52, "optB88-vdW": 0.73, "HSE06-D3(BJ)": 0.62, "ωB97M-V": 0.65}, "log10_rate_constant_per_second": {"r²SCAN+rVV10": [11.5, 12.7, "at once"], "rev-vdW-DF2": [12.4, "at once", "at once"], "optB88-vdW": [8.9, 10.6, 11.7], "HSE06-D3(BJ)": [10.3, 11.7, 12.7], "ωB97M-V": [9.9, 11.4, 12.4], "spread": [3.5, null, null]}}, "log10_share_of_sites_taken_if_it_did_not_react": {"r²SCAN+rVV10": [-7.3, -8.6, -9.4], "rev-vdW-DF2": [-8.3, -9.3, -10.0], "optB88-vdW": [-4.8, -6.5, -7.7], "HSE06-D3(BJ)": [-6.2, -7.6, -8.6], "ωB97M-V": [-5.8, -7.3, -8.4], "spread": [3.5, 2.8, 2.3]}}, "reactions": [{"equation": "O–H* + HfCp₂Cl₂ → O–Hf(C₅H₅)₂Cl* + HCl"}, {"equation": "O–H* + HfCp₂Cl₂ → O–Hf(C₅H₅)Cl₂* + CpH"}, {"equation": "O–[C₃H₉Si]* + HfCp₂Cl₂ → O–Hf(C₅H₅)₂Cl* + [C₃H₉Si]Cl, where the inhibitor's group is in square brackets", "vibrations": "estimated", "over_its_transition_state_from_the_bound_molecule": {"log10_prefactor_per_second_at_250_C": 10.9, "arrhenius_activation_energy_eV_at_250_C": {"r²SCAN+rVV10": 2.75, "rev-vdW-DF2": 2.83, "optB88-vdW": 2.7, "HSE06-D3(BJ)": 2.9, "ωB97M-V": 2.52}, "log10_rate_constant_per_second": {"r²SCAN+rVV10": [-21.9, -15.6, -11.4], "rev-vdW-DF2": [-22.8, -16.3, -12.0], "optB88-vdW": [-21.2, -15.1, -10.9], "HSE06-D3(BJ)": [-23.6, -17.0, -12.5], "ωB97M-V": [-19.1, -13.4, -9.5], "spread": [4.5, 3.6, 3.0]}}, "log10_reverse_rate_constant_per_second": {"r²SCAN+rVV10": [-9.2, -5.1, -2.2], "rev-vdW-DF2": [-7.9, -4.0, -1.4], "optB88-vdW": [-8.7, -4.7, -1.9], "HSE06-D3(BJ)": [-10.3, -6.0, -3.0], "ωB97M-V": [-9.2, -5.1, -2.2], "spread": [2.4, 2.0, 1.6]}, "desorption_of_its_by_product": "at once", "log10_chance_that_a_colliding_molecule_reacts_before_it_leaves": {"r²SCAN+rVV10": [-33.3, -28.3, -24.8], "rev-vdW-DF2": [-35.1, -29.7, -26.0], "optB88-vdW": [-30.1, -25.7, -22.6], "HSE06-D3(BJ)": [-33.9, -28.7, -25.2], "ωB97M-V": [-29.0, -24.8, -21.9], "spread": [6.1, 4.9, 4.1]}, "log10_rate_per_site_per_second_if_it_were_the_only_reaction": {"r²SCAN+rVV10": [-29.2, -24.2, -20.8], "rev-vdW-DF2": [-31.0, -25.7, -22.0], "optB88-vdW": [-26.0, -21.6, -18.6], "HSE06-D3(BJ)": [-29.7, -24.6, -21.1], "ωB97M-V": [-24.9, -20.7, -17.8], "spread": [6.1, 5.0, 4.2]}}]}}, "on_the_layer_with_one_molecule_missing": {"the_layer_alone": {"room_above_the_roomiest_site_Å": 4.3, "gap_eV": {"r²SCAN+rVV10": 5.64, "HSE06-D3(BJ)": 6.53}, "band_edges_from_the_vacuum_eV": {"r²SCAN+rVV10": {"highest_filled": -7.07, "lowest_empty": -1.43}, "HSE06-D3(BJ)": {"highest_filled": -7.71, "lowest_empty": -1.18}}, "dipole_e_Å": -0.1}, "binding": {"value": {"quantity": "adsorption energy of the whole precursor, which is negative where it binds", "eV": {"r²SCAN+rVV10": -0.85, "HSE06-D3(BJ)": -0.95, "optB88-vdW": -1.11, "rev-vdW-DF2": -0.76, "ωB97M-V": -0.99}, "agreement": "The slab's 5 methods with dispersion agree on the sign, and span 0.35 eV, or 41% of r²SCAN+rVV10's value."}, "held_by": "no bond or hydrogen bond, going by distances", "shortest_distances_Å": {"its H to the face's O": 2.35}, "height_of_its_Hf_above_the_undisturbed_layer's_highest_heavy_atom_Å": 1.0, "bader_charge_of_the_bound_molecule_e": 0.01}, "reactions": [{"sort": "exchange of its Cl with the face's O–H", "equation": "O–H* + HfCp₂Cl₂ → O–Hf(C₅H₅)₂Cl* + HCl", "outcome": "DFT converged a saddle, which in the learned potential leads from the whole precursor to the products. On the way in between the inhibitors, the potential found no hump that lay above both its own top of the reaction and a level 1.1 eV under the gas.", "values": [{"quantity": "energy of the saddle, from the layer and the gas apart", "eV": {"r²SCAN+rVV10": 0.69, "HSE06-D3(BJ)": 0.68, "optB88-vdW": 0.42, "rev-vdW-DF2": 0.8, "ωB97M-V": 0.57}, "agreement": "The slab's 5 methods with dispersion agree on the sign, and span 0.38 eV, or 55% of r²SCAN+rVV10's value."}, {"quantity": "barrier, from the bound precursor to the saddle", "eV": {"r²SCAN+rVV10": 1.53, "HSE06-D3(BJ)": 1.63, "optB88-vdW": 1.54, "rev-vdW-DF2": 1.56, "ωB97M-V": 1.56}, "agreement": "The slab's 5 methods with dispersion span 0.10 eV, or 7% of r²SCAN+rVV10's value."}, {"quantity": "that top less the same reaction's on the clean face, each from its own reactants apart, in its own cell and at its own best site, which needn't be the same one", "eV": {"r²SCAN+rVV10": 1.13, "HSE06-D3(BJ)": 1.14, "optB88-vdW": 0.96, "rev-vdW-DF2": 1.09, "ωB97M-V": 1.01}, "agreement": "The slab's 5 methods with dispersion agree on the sign, and span 0.18 eV, or 16% of r²SCAN+rVV10's value."}, {"quantity": "reaction energy with all the products on the surface, from the layer and the gas apart", "eV": {"r²SCAN+rVV10": 0.63, "HSE06-D3(BJ)": 0.6, "optB88-vdW": 0.33, "rev-vdW-DF2": 0.73, "ωB97M-V": 0.44}, "agreement": "The slab's 5 methods with dispersion agree on the sign, and span 0.40 eV, or 63% of r²SCAN+rVV10's value."}, {"quantity": "reaction energy with its last product in the gas, from the layer and the gas apart", "eV": {"r²SCAN+rVV10": 1.01, "HSE06-D3(BJ)": 0.95, "optB88-vdW": 0.74, "rev-vdW-DF2": 1.04, "ωB97M-V": 0.82}, "agreement": "The slab's 5 methods with dispersion agree on the sign, and span 0.30 eV, or 30% of r²SCAN+rVV10's value."}], "states": [{"state": "the reaction's top", "energy_eV": 0.69, "lengths_Å": {"H98–Cl160": 1.5, "Hf138–O97": 2.2, "O97–H98": 1.28, "Hf138–Cl160": 3.57}, "height_of_its_Hf_above_the_undisturbed_layer's_highest_heavy_atom_Å": 0.2, "bonded_neighbours_Å": {"O97": "Si79 1.65, Hf138 2.20", "H98": "Cl160 1.50", "Hf138": "O97 2.20, Cl159 2.40, 10 C at 2.48 to 2.53", "Cl160": "H98 1.50"}, "bader_charges_e": {"O97": -1.49, "H98": 0.51, "Hf138": 2.31, "Cl160": -0.62}, "gap_eV": {"r²SCAN+rVV10": 3.48, "HSE06-D3(BJ)": 4.31}, "dipole_e_Å": 0.27}, {"state": "the products on the surface", "energy_eV": 0.63, "lengths_Å": {"H98–Cl160": 1.33, "Hf138–O97": 2.11, "O97–H98": 1.73, "Hf138–Cl160": 3.87}, "height_of_its_Hf_above_the_undisturbed_layer's_highest_heavy_atom_Å": 0.1, "bonded_neighbours_Å": {"O97": "Si79 1.63, Hf138 2.11", "H98": "Cl160 1.33", "Hf138": "O97 2.11, Cl159 2.40, 10 C at 2.49 to 2.55", "Cl160": "H98 1.33"}, "bader_charges_e": {"O97": -1.51, "H98": 0.39, "Hf138": 2.33, "Cl160": -0.43}, "gap_eV": {"r²SCAN+rVV10": 3.61, "HSE06-D3(BJ)": 4.43}, "dipole_e_Å": 0.3}, {"state": "the surface without what leaves", "energy_eV": 1.01, "lengths_Å": {"Hf138–O97": 2.03}, "height_of_its_Hf_above_the_undisturbed_layer's_highest_heavy_atom_Å": 0.1, "bonded_neighbours_Å": {"O97": "Si79 1.61, Hf138 2.03", "Hf138": "O97 2.03, Cl159 2.41, 10 C at 2.48 to 2.56"}, "bader_charges_e": {"O97": -1.51, "Hf138": 2.34}, "gap_eV": {"r²SCAN+rVV10": 3.82, "HSE06-D3(BJ)": 4.62}, "dipole_e_Å": 0.38}], "positions_Å": {"the reaction's top": "Si79 11.40 6.72 15.21; O97 11.62 6.10 16.72; H98 10.52 6.10 17.37; Hf138 12.94 6.70 18.38; C139 12.50 5.64 20.58; C140 12.05 4.72 19.61; C141 13.18 4.25 18.90; C142 14.33 4.87 19.45; C143 13.91 5.73 20.48; H144 11.86 6.17 21.28; H145 11.02 4.47 19.42; H146 13.17 3.58 18.07; H147 15.34 4.73 19.11; H148 14.56 6.34 21.09; C149 11.76 8.63 19.41; C150 12.98 8.54 20.12; C151 14.04 8.79 19.22; C152 13.46 9.11 17.96; C153 12.07 9.00 18.08; H154 10.78 8.44 19.81; H155 13.09 8.28 21.16; H156 15.09 8.77 19.44; H157 14.01 9.36 17.07; H158 11.35 9.16 17.29; Cl159 14.80 6.53 16.87; Cl160 9.39 6.29 18.34"}}, {"sort": "exchange of its C₅H₅ with the face's O–H", "equation": "O–H* + HfCp₂Cl₂ → O–Hf(C₅H₅)Cl₂* + CpH"}, {"sort": "an attack across the Si–O bond that anchors the inhibitor", "equation": "O–[C₃H₉Si]* + HfCp₂Cl₂ → O–Hf(C₅H₅)₂Cl* + [C₃H₉Si]Cl"}], "rates": {"celsius": [150, 250, 350], "gas_pressure_Pa": 10, "log10_collisions_with_a_site_per_second": [4.1, 4.1, 4.0], "the_whole_molecule": {"vibrations": "estimated", "entropy_of_adsorption_J_per_mol_K_at_250_C_and_1_bar": -187, "desorption": {"log10_prefactor_per_second_at_250_C": 17.6, "arrhenius_activation_energy_eV_at_250_C": {"r²SCAN+rVV10": 0.74, "rev-vdW-DF2": 0.65, "optB88-vdW": 1.0, "HSE06-D3(BJ)": 0.84, "ωB97M-V": 0.87}, "log10_rate_constant_per_second": {"r²SCAN+rVV10": [8.9, 10.6, 11.7], "rev-vdW-DF2": [9.9, 11.4, 12.4], "optB88-vdW": [5.7, 8.0, 9.6], "HSE06-D3(BJ)": [7.6, 9.6, 10.8], "ωB97M-V": [7.2, 9.2, 10.6], "spread": [4.2, 3.4, 2.8]}}, "log10_share_of_sites_taken_if_it_did_not_react": {"r²SCAN+rVV10": [-4.7, -6.5, -7.6], "rev-vdW-DF2": [-5.8, -7.4, -8.4], "optB88-vdW": [-1.6, -4.0, -5.5], "HSE06-D3(BJ)": [-3.5, -5.5, -6.8], "ωB97M-V": [-3.1, -5.2, -6.5], "spread": [4.2, 3.4, 2.9]}}, "reactions": [{"equation": "O–H* + HfCp₂Cl₂ → O–Hf(C₅H₅)₂Cl* + HCl", "vibrations": "calculated and estimated", "over_its_transition_state_from_the_bound_molecule": {"log10_prefactor_per_second_at_250_C": 11.7, "arrhenius_activation_energy_eV_at_250_C": {"r²SCAN+rVV10": 1.41, "rev-vdW-DF2": 1.43, "optB88-vdW": 1.41, "HSE06-D3(BJ)": 1.5, "ωB97M-V": 1.43}, "log10_rate_constant_per_second": {"r²SCAN+rVV10": [-5.0, -1.8, 0.4], "rev-vdW-DF2": [-5.3, -2.1, 0.2], "optB88-vdW": [-5.0, -1.8, 0.4], "HSE06-D3(BJ)": [-6.1, -2.7, -0.4], "ωB97M-V": [-5.3, -2.1, 0.2], "spread": [1.1, 0.9, 0.8]}}, "log10_reverse_rate_constant_per_second": {"r²SCAN+rVV10": [12.5, 12.6, 12.6], "rev-vdW-DF2": [12.3, 12.4, 12.5], "optB88-vdW": [12.0, 12.2, 12.3], "HSE06-D3(BJ)": [12.3, 12.4, 12.4], "ωB97M-V": [11.6, 11.8, 12.0], "spread": [0.9, 0.8, 0.6]}, "desorption_of_its_by_product": {"log10_prefactor_per_second_at_250_C": 15.7, "arrhenius_activation_energy_eV_at_250_C": {"r²SCAN+rVV10": 0.32, "optB88-vdW": 0.34, "HSE06-D3(BJ)": 0.28, "ωB97M-V": 0.32}, "log10_rate_constant_per_second": {"r²SCAN+rVV10": [11.9, 12.6, 13.1], "rev-vdW-DF2": [12.7, "at once", "at once"], "optB88-vdW": [11.6, 12.4, 12.9], "HSE06-D3(BJ)": [12.4, 13.0, "at once"], "ωB97M-V": [11.9, 12.6, 13.1], "spread": [1.1, null, null]}}, "log10_chance_that_a_colliding_molecule_reacts_before_it_leaves": {"r²SCAN+rVV10": [-14.6, -12.6, -11.4], "rev-vdW-DF2": [-15.4, -13.5, -12.3], "optB88-vdW": [-11.3, -10.1, -9.3], "HSE06-D3(BJ)": [-14.0, -12.4, -11.3], "ωB97M-V": [-12.7, -11.4, -10.4], "spread": [4.1, 3.4, 3.0]}, "log10_rate_per_site_per_second_if_it_were_the_only_reaction": {"r²SCAN+rVV10": [-10.5, -8.6, -7.4], "rev-vdW-DF2": [-11.3, -9.5, -8.2], "optB88-vdW": [-7.2, -6.0, -5.3], "HSE06-D3(BJ)": [-9.9, -8.3, -7.3], "ωB97M-V": [-8.6, -7.3, -6.4], "spread": [4.1, 3.5, 2.9]}}, {"equation": "O–H* + HfCp₂Cl₂ → O–Hf(C₅H₅)Cl₂* + CpH"}, {"equation": "O–[C₃H₉Si]* + HfCp₂Cl₂ → O–Hf(C₅H₅)₂Cl* + [C₃H₉Si]Cl, where the inhibitor's group is in square brackets", "vibrations": "estimated", "over_its_transition_state_from_the_bound_molecule": {"log10_prefactor_per_second_at_250_C": 11.1, "log10_rate_constant_per_second": {"r²SCAN+rVV10": [-26.7, -19.5, -14.6], "rev-vdW-DF2": [-26.5, -19.3, -14.4], "optB88-vdW": [-26.4, -19.2, -14.3], "HSE06-D3(BJ)": [-28.3, -20.8, -15.7], "ωB97M-V": [-25.2, -18.3, -13.6], "spread": [3.1, 2.5, 2.1]}}, "log10_rate_per_site_per_second_if_it_were_the_only_reaction": {"r²SCAN+rVV10": [-31.4, -26.0, -22.2], "rev-vdW-DF2": [-32.3, -26.7, -22.8], "optB88-vdW": [-28.0, -23.2, -19.9], "HSE06-D3(BJ)": [-31.9, -26.3, -22.5], "ωB97M-V": [-28.3, -23.5, -20.1], "spread": [4.3, 3.5, 2.9]}}]}}, "run_times": ["annealing of the layer with the learned potential PET-MAD and D3(BJ), 2 runs (137 to 149 atoms): 374 to 556 s each on 16 vCPUs (AMD EPYC).", "search for the precursor's poses on the layer with the learned potential PET-MAD and D3(BJ), 2 runs (160 to 172 atoms): 713 to 803 s each on 16 vCPUs (AMD EPYC).", "search for the precursor's reaction in the layer with the learned potential PET-MAD and D3(BJ), 6 runs (160 to 172 atoms): 1,887 to 2,950 s each on 16 vCPUs (AMD EPYC).", "r²SCAN+rVV10 relaxation of a molecule in the DFT code, with the learned potential PET-MAD choosing the steps (23 atoms): 36 s on 16 vCPUs (AMD EPYC).", "r²SCAN+rVV10 single point of a molecule in the DFT code, with a search for lower electronic states (23 atoms): 37 s on 16 vCPUs (AMD EPYC).", "r²SCAN+rVV10 relaxation, with the learned potential PET-MAD choosing the steps, 28 runs (137 to 172 atoms): 31 to 476 s each on 16 vCPUs (AMD EPYC, Intel Xeon).", "anneals by molecular dynamics, and relaxations with a learned potential, and not DFT, 8 runs (160 to 172 atoms): 99 to 198 s each on one shared H100.", "r²SCAN+rVV10 single point, with a search for lower electronic states, 23 runs (137 to 172 atoms): 85 to 661 s each on 16 vCPUs (AMD EPYC, Intel Xeon).", "r²SCAN+rVV10 search for a saddle in the DFT code, with the learned potential PET-MAD choosing the steps, 10 runs (160 to 172 atoms): 78 to 278 s each on 16 vCPUs (AMD EPYC, Intel Xeon).", "r²SCAN+rVV10 relaxation of a molecule in the DFT code, with the learned potential PET-MAD choosing the steps, 4 runs (2 to 14 atoms): 15 to 34 s each on 8 vCPUs (AMD EPYC).", "r²SCAN+rVV10 single point of a molecule in the DFT code, with a search for lower electronic states, 4 runs (2 to 14 atoms): 16 to 53 s each on 8 vCPUs (AMD EPYC).", "rev-vdW-DF2 single point, with a search for lower electronic states, 3 runs (137 to 149 atoms): 55 to 65 s each on 16 vCPUs (AMD EPYC).", "optB88-vdW single point, with a search for lower electronic states, 3 runs (137 to 149 atoms): 60 to 127 s each on 16 vCPUs (Intel Xeon).", "HSE06-D3(BJ) single point, with a search for lower electronic states (149 atoms): 14 s on one H200.", "ωB97M-V single point, with a search for lower electronic states (149 atoms): 26 s on one H200.", "rev-vdW-DF2 single point of a molecule in the DFT code, with a search for lower electronic states (23 atoms): 25 s on 16 vCPUs (AMD EPYC).", "optB88-vdW single point of a molecule in the DFT code, with a search for lower electronic states (23 atoms): 30 s on 16 vCPUs (AMD EPYC).", "HSE06-D3(BJ) single point of a molecule in the DFT code, with a search for lower electronic states (23 atoms): 10 s on one H200.", "ωB97M-V single point of a molecule in the DFT code, with a search for lower electronic states (23 atoms): 17 s on one H200.", "rev-vdW-DF2 single point of a molecule in the DFT code, with a search for lower electronic states, 4 runs (2 to 14 atoms): 15 to 24 s each on 8 vCPUs (AMD EPYC).", "optB88-vdW single point of a molecule in the DFT code, with a search for lower electronic states, 4 runs (2 to 14 atoms): 11 to 81 s each on 8 vCPUs (AMD EPYC, Intel Xeon).", "HSE06-D3(BJ) single point of a molecule in the DFT code, with a search for lower electronic states, 4 runs (2 to 14 atoms): 14 to 30 s each on 8 vCPUs (AMD EPYC).", "ωB97M-V single point of a molecule in the DFT code, with a search for lower electronic states, 4 runs (2 to 14 atoms): 35 to 222 s each on 8 vCPUs (AMD EPYC, Intel Xeon).", "rev-vdW-DF2 single points on 10 structures in the DFT code, with a search for lower electronic states, 2 runs (160 to 172 atoms): 591 to 1,588 s each on 16 vCPUs (AMD EPYC, Intel Xeon).", "optB88-vdW single points on 10 structures in the DFT code, with a search for lower electronic states, 2 runs (160 to 172 atoms): 761 to 1,587 s each on 16 vCPUs (Intel Xeon).", "HSE06-D3(BJ) single points on 10 structures in the DFT code, with a search for lower electronic states, 2 runs (160 to 172 atoms): 143 to 160 s each on one H100.", "ωB97M-V single points on 10 structures in the DFT code, with a search for lower electronic states, 2 runs (160 to 172 atoms): 346 to 410 s each on one H100.", "HSE06-D3(BJ) single point, with a search for lower electronic states (137 atoms): 19 s on one H100.", "ωB97M-V single point, with a search for lower electronic states (137 atoms): 30 s on one H100.", "r²SCAN+rVV10 force constants by finite differences in the DFT code, 4 runs (23 to 160 atoms): 191 to 2,760 s each on 16 vCPUs (AMD EPYC, Intel Xeon).", "HSE06-D3(BJ) single point, with a search for lower electronic states (149 atoms): 185 s on 16 vCPUs (AMD EPYC).", "ωB97M-V single point, with a search for lower electronic states (149 atoms): 1,022 s on 16 vCPUs (AMD EPYC)."]}